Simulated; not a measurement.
{"formula": "Co20Al3B6", "space_group": "Fm-3m", "property": "surface energy and work function", "of": {"face": "(1 1 0)", "terminations": ["Co, with 4 Co at 0.12 Å beneath it as cut", "Co6Al3B2, with Co at 1.15 Å beneath it as cut"]}, "method": {"name": "r²SCAN on a slab", "program": "dft", "known_error": "In our r²SCAN tests on four faces of Fe and Ni, work functions were 0.25 to 1.0 eV too low, and Fe's mean surface energy matched measurement; other magnets' are untested."}, "notes": ["The slab was started in the crystal's magnetic order, and no other was tried at the face.", "The surface stress is rough: in our test on one face of a metal, it went from 0.8 to 1.9 N/m with the mesh and the thickness.", "The moments are sizes, for each element's outermost atoms, however deep those lie. Each is within a sphere whose radius is about 0.4 of its atom's shortest bond, so a change in that bond at the face changes the value by that alone.", "The slab's two sides differ, so its energy and stress are their means, and any pair of numbers is in the order of the terminations.", "The slab is bare and stoichiometric. A learned potential (PET-OMat) chose its cut and starting positions, from which r²SCAN relaxed it, with its middle held. A reconstruction may have been missed, and no other thickness was tried.", "The remaining notes are on the crystal's structure and ground state.", "r²SCAN puts the magnetic metals Cr, Fe and Co too low in energy beside many of their compounds, so one that has been made can seem unstable, most of all where that element is among its competing phases.", "r²SCAN can give a metal moments that are too large, or that the real one lacks, and can choose the wrong order."], "structure": {"cell": {"a": 10.398}, "sites": [["Co", "32f", 0.3824, 0.3824, 0.3824], ["Co", "48h", 0, 0.1719, 0.1719], ["Al", "4a", 0, 0, 0], ["Al", "8c", 0.25, 0.25, 0.25], ["B", "24e", 0.2757, 0, 0]], "relaxed_in": "r²SCAN", "starting_structure": "a calculated one from the Materials Project", "slab": {"atoms": 87, "thickness_A": 11.0, "surface_cell": {"a": 7.35, "b": 10.4, "gamma": 90.0}}}, "values": {"mean_surface_energy_J_per_m2": 2.53, "work_function_eV": [4.77, 4.61], "mean_tensile_surface_stress_averaged_over_directions_N_per_m": 1.9, "outer_atoms_move_out_from_slab_middle_A": [{"Co": -0.06}, {"Co": {"least": -0.12, "greatest": 0.01}, "Al": {"least": -0.24, "greatest": 0.11}, "B": -0.08}], "moment_within_spheres_of_topmost_atoms_μB": [{"Co": 1.75}, {"Co": 1.54}], "their_moment_within_spheres_in_the_crystal_μB": [{"Co": 1.51}, {"Co": {"least": 0.92, "greatest": 1.51}}]}, "ground_state": {"method": "r²SCAN", "program": "dft", "energy_above_hull_meV_per_atom": 34, "magnetic_order": "ferromagnetic"}, "notes_on_the_results": {"notes": ["The cut breaks 37.9 Co–Co (2.30 to 2.57 Å), 22.2 Co–Al (2.38 to 2.84 Å) and 15.7 Co–B (2.05 to 2.09 Å) bonds per nm², for the two new faces together."]}, "run_times": {"this_property": ["The learned potential PET-OMat, first guess at the structure, which DFT may not use (29 atoms): 9 s on 4 vCPUs (Intel Xeon).", "The learned potential PET-OMat, screening and relaxations of candidate slabs, 3 runs (at most 96 atoms): from 40 s (1 face) to 65 s (3 faces) on 16 vCPUs, summing to 2.4 min.", "r²SCAN relaxation in a fixed cell, 2 runs (58 atoms, 25 k-points, spin-polarised, cell with vacuum, 5 steps): 92 s to 2.9 min each on 16 vCPUs.", "r²SCAN single point, 2 runs (58 atoms, 64 k-points, spin-polarised, cell with vacuum): 2.0 to 2.1 min each on 16 vCPUs (AMD EPYC).", "r²SCAN single point, 3 runs (29 atoms, spin-polarised): from 8 s (704 k-points) to 9 s (864 k-points) on one H100 GPU, summing to 25 s.", "r²SCAN relaxation in a fixed cell, 3 runs (spin-polarised, cell with vacuum): from 2.0 min (58 atoms, 25 k-points, 5 steps) to 4.7 min (87 atoms, 20 k-points, 5 steps) on 16 vCPUs (AMD EPYC), summing to 8.9 min.", "r²SCAN single point, 3 runs (spin-polarised, cell with vacuum): from 2.6 min (58 atoms, 64 k-points) to 4.8 min (87 atoms, 48 k-points) on 16 vCPUs (AMD EPYC), summing to 10 min.", "Together these used 8.0 vCPU-hours and 25 s of an H100.", "These runs were for 5 cuts of its faces together."]}}